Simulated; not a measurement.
{"formula": "NaSr3FeO6", "space_group": "R-3c", "property": "a calculation that gave no result", "of": {"calculation": "magnetocrystalline anisotropy", "settings": {"functional": "r2SCAN", "self-consistent": false}}, "method": {"name": "magnetocrystalline anisotropy, for the crystal as relaxed in r²SCAN+U (U = 2.5 eV on Fe)", "program": "dft"}, "notes": ["The remaining notes are on the crystal's structure and ground state.", "In our tests on oxides, the gap in r²SCAN with a U missed measured ones by 0.5 eV on average, and was about as often too wide as too narrow.", "r²SCAN+U can choose the wrong magnetic order, or give one to a crystal that really has none."], "structure": {"cell": {"a": 9.488, "c": 11.412}, "sites": [["Na", "6a", 0, 0, 0.25], ["Sr", "18e", 0.3599, 0, 0.25], ["Fe", "6b", 0, 0, 0], ["O", "36f", 0.0202, 0.1721, 0.4034]], "relaxed_in": "r²SCAN+U (U = 2.5 eV on Fe)", "starting_structure": "a guess, made by putting other elements into another crystal's structure, and relaxing or resizing it with learned potentials"}, "ground_state": {"method": "r²SCAN+U", "program": "dft", "energy_above_hull_meV_per_atom": 0, "magnetic_order": "antiferromagnetic"}, "notes_on_the_results": {"notes": ["The anisotropy is not settled, since the spins' response to spin–orbit coupling comes out unstable in second variation. Self-consistent runs, which don't need that response, weren't made. An unstable response may be the method's fault, or the calculated collinear order may be no minimum."]}, "run_times": {"this_calculation": ["r²SCAN single point with force-theorem magnetic anisotropy, stopped by an error, 3 runs (22 atoms, 32 k-points, spin-polarised): 30 to 44 s each on 16 vCPUs (Intel Xeon), summing to 1.9 min.", "r²SCAN single point (22 atoms, 32 k-points, spin-polarised): 49 s on 4 vCPUs (Intel Xeon).", "pymatgen, Ewald sums of magnetic dipoles: 2 s on 4 vCPUs (AMD EPYC).", "Together these used 33 vCPU-minutes."]}}